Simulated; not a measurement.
{"formula": "Na4PbF6", "space_group": "Cmcm", "property": "refractive index and optical absorption", "method": {"name": "r²SCAN with spin–orbit coupling, by independent particles, with the shift that would give HSE06's gap without the coupling, and without excitons, local fields or phonons", "program": "dft", "known_error": "In our tests it missed 15 measured gaps of compounds of Tl, Pb or Bi by 0.4 eV on average, mostly too low, and eight refractive indices were 4% too high."}, "notes": ["Each transition is smeared by 0.1 eV, which limits how well an onset is placed.", "In our tests on five halides of Tl or Pb, HSE06's gap with the coupling was 0.4 to 1.0 eV narrower than the measured one.", "The remaining notes are on the crystal's structure and ground state.", "Without spin–orbit coupling, the gap in r²SCAN of a halide of Tl or Pb is typically about 10% too narrow.", "With spin–orbit coupling a gap in r²SCAN is usually too narrow, so it needn't be nearer the real one than the gap without."], "structure": {"cell": {"a": 3.368, "b": 10.765, "c": 16.347}, "sites": [["Na", "8f", 0, 0.0944, 0.1257], ["Na", "8f", 0, 0.3624, 0.04], ["Pb", "4c", 0, 0.8406, 0.25], ["F", "4a", 0, 0, 0], ["F", "4c", 0, 0.1785, 0.25], ["F", "8f", 0, 0.2691, 0.5874], ["F", "8f", 0, 0.4538, 0.1611]], "relaxed_in": "r²SCAN", "starting_structure": "a calculated one from the Alexandria database"}, "values": {"refractive_index_at_long_wavelengths": 1.54, "electronic_permittivity": 2.38, "refractive_index_at_589_nm": 1.56, "refractive_index_at_589_nm_by_polarisation": {"along a": 1.59, "along b": 1.55, "along c": 1.55}, "birefringence_at_long_wavelengths": 0.031, "birefringence_at_589_nm": 0.033, "abbe_number": 37, "onset_of_direct_absorption_at_1_per_μm_eV": 5.82, "onset_above_band_gap_eV": 0.19, "onset_of_direct_absorption_at_10_per_μm_eV": 5.82, "direct_absorption_at_589_nm_per_μm": 0, "efficiency_of_an_ideal_solar_cell_0.5_μm_thick_by_direct_absorption_percent": 0.0}, "ground_state": {"method": "r²SCAN", "program": "dft", "energy_above_hull_meV_per_atom": 30, "magnetic_order": "none"}, "notes_on_the_results": {"notes": ["Every transition is moved up by 0.87 eV, which without the coupling would make the least direct gap 6.43 eV, as in HSE06. The coupling narrows r²SCAN's least direct gap by 0.61 eV, to 4.95 eV, which the shift makes 5.82 eV. It narrows r²SCAN's band gap by 0.51 eV, and the same change turns the 6.14 eV in HSE06 into 5.63 eV.", "Up to 13 eV, the mean ε₂, smoothed by 0.1 eV, has 6 peaks, of which the lowest in energy and the most prominent are 2.9 at 6.1 eV, 3.7 at 7.9 eV, 2.1 at 8.7 eV and 1.4 at 9.4 eV.", "Without the coupling, by the same functional and shift, absorption would reach 1 per μm at 6.43 eV, which is 0.29 eV above its band gap of 6.14 eV; the index at 589 nm would be 1.55; the Abbe number would be 42.9; a film's efficiency would be 0.0%."]}, "run_times": {"this_property": ["r²SCAN single point (22 atoms, 40 k-points): 12 s on 4 vCPUs (Intel Xeon).", "HSE06 single point with band energies (22 atoms, 20 k-points, bands at 5 k-points): 27 s on 16 vCPUs (Intel Xeon).", "r²SCAN+SOC single point with band energies (22 atoms, 40 k-points, with a search for the band edges over many further k-points): 26 s on 16 vCPUs (Intel Xeon).", "r²SCAN+SOC single point with independent-particle optics (22 atoms, 96 k-points, 2,592-point k-mesh for the optics, 322 bands): 23 min on 16 vCPUs (Intel Xeon).", "r²SCAN single point with independent-particle optics (22 atoms, 96 k-points, 2,592-point k-mesh for the optics, 161 bands): 2.6 min on 16 vCPUs (Intel Xeon).", "r²SCAN single point with independent-particle optics (22 atoms, 54 k-points, 161 bands, k·p interpolation between the k-points): 1.9 min on 4 vCPUs (Intel Xeon).", "Together these used 7.1 vCPU-hours."]}}